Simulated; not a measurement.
{"formula": "C14H14O7Zn", "space_group": "P2_1", "property": "band gap", "method": {"name": "HSE06, without phonons or spin–orbit coupling, but for the values that name the coupling", "program": "dft", "known_error": "In our tests on 150 semiconductors to which it gave 1 to 4 eV, HSE06 missed the measured gap by 0.3 eV on average, and was up to about 1 eV too narrow in ionic ones."}, "notes": ["Coordinates of k are in the reciprocal axes of the conventional cell."], "structure": {"cell": {"a": 5.956, "b": 7.099, "c": 15.706, "beta": 96.25}, "sites": [["Zn", "2a", 0.2161, -0.0194, 0.3415], ["H", "2a", -0.0267, 0.8518, 0.4564], ["H", "2a", 0.0275, 0.9156, 0.762], ["H", "2a", 0.1367, 0.9737, 0.066], ["H", "2a", 0.1394, 0.6827, 0.4442], ["H", "2a", 0.1768, 0.9887, 0.9117], ["H", "2a", 0.3163, 0.5355, 0.3229], ["H", "2a", 0.2895, 0.7927, 0.5991], ["H", "2a", 0.276, 0.9905, 0.6677], ["H", "2a", 0.3689, 0.4201, 0.6788], ["H", "2a", 0.345, 0.0242, 0.5624], ["H", "2a", 0.3575, 0.7265, 0.0019], ["H", "2a", 0.3873, 0.4114, 0.5798], ["H", "2a", 0.4091, 0.7153, 0.8446], ["H", "2a", 0.495, 0.3067, 0.8496], ["C", "2a", 0.0088, 0.9304, 0.8971], ["C", "2a", 0.0347, 0.423, 0.9488], ["C", "2a", 0.0741, 0.3917, 0.1858], ["C", "2a", 0.0673, 0.4308, 0.7941], ["C", "2a", 0.1212, 0.3925, 0.0347], ["C", "2a", 0.1661, 0.3919, 0.8832], ["C", "2a", 0.2517, 0.3446, 0.4224], ["C", "2a", 0.2919, 0.3135, 0.2029], ["C", "2a", 0.3437, 0.3171, 0.0531], ["C", "2a", 0.3872, 0.4035, 0.3501], ["C", "2a", 0.3907, 0.3266, 0.9015], ["C", "2a", 0.3648, 0.9292, 0.6172], ["C", "2a", 0.4257, 0.2777, 0.139], ["C", "2a", 0.4741, 0.2847, 0.9843], ["O", "2a", 0.0677, 0.7944, 0.4161], ["O", "2a", 0.1449, 0.9027, 0.2233], ["O", "2a", 0.1687, 0.1819, 0.4235], ["O", "2a", 0.1862, 0.4943, 0.7396], ["O", "2a", 0.2314, 0.4639, 0.4808], ["O", "2a", 0.3697, 0.2593, 0.2854], ["O", "2a", 0.4696, 0.3814, 0.6354]], "relaxed_in": "r²SCAN+rVV10", "starting_structure": "a measured one from the Crystallography Open Database"}, "values": {"band_gap_eV": 3.59, "gap_type": "direct", "valence_top_at": "zone-boundary point k = (0.5, 0, 0)", "conduction_bottom_at": "zone-boundary point k = (0.5, 0, 0)", "least_direct_gap_eV": 3.59, "band_gap_with_spin_orbit_eV": 3.59}, "ground_state": {"method": "r²SCAN+rVV10", "program": "dft", "energy_above_hull_meV_per_atom": 150, "band_gap_eV": 2.92, "magnetic_order": "none"}, "notes_on_the_results": {"notes": ["Spin–orbit coupling doesn't change the gap in r²SCAN on this structure, and so is taken not to change HSE06's.", "The remaining notes are on the crystal's structure and ground state.", "Its volume ends 6% smaller than in the measured structure from which it began. The calculation leaves out thermal and zero-point expansion."]}, "run_times": {"this_property": ["HSE06 single point with band energies (72 atoms, 18 k-points, bands at 6 k-points): 53 s on 32 vCPUs (AMD EPYC).", "r²SCAN single point, 2 runs (72 atoms): 13 s (18 k-points) and 37 s (60 k-points) on 16 vCPUs (AMD EPYC).", "r²SCAN single point with band energies, 3 runs (72 atoms, 18 k-points): from 17 s (bands at 17 k-points) to 36 s (bands at 42 k-points) on 16 vCPUs (AMD EPYC), summing to 80 s.", "r²SCAN+SOC single point with band energies (72 atoms, 18 k-points, with a search for the band edges over many further k-points): 3.4 min on 16 vCPUs (AMD EPYC).", "Together these used 2.0 vCPU-hours.", "Of these, the runs added for a study of the band edges with spin–orbit coupling (methods run: r²SCAN, r²SCAN+SOC) used 89 vCPU-minutes.", "A calculation may also rest on runs that weren't added for it."]}}